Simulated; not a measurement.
{"formula": "Ti2InC", "space_group": "P6_3/mmc", "property": "relaxed structure and ground state", "method": {"name": "PBE", "program": "dft", "in_general": "The crystal is relaxed with density functional theory in a plane-wave PAW code, using PBE, a GGA functional, with spin. DFT starts from a learned potential's guess (PET-MAD or PET-OMat) where that lies near the starting structure, and from the starting structure too where the guess goes far. A few collinear magnetic orders are tried wherever a moment survives, and the relaxation keeps the starting symmetry unless such an order lowers it. All this is at 0 K, for perfectly ordered crystals, without zero-point energy, spin–orbit coupling, a Hubbard U or long-range dispersion forces."}, "structure": {"cell": {"a": 3.144, "c": 14.214}, "sites": [["Ti", "4f", "1/3", "2/3", 0.578], ["In", "2c", "1/3", "2/3", 0.25], ["C", "2a", 0, 0, 0]], "relaxed_in": "PBE", "starting_structure": "a calculated one from the Materials Project", "before_relaxation": {"space_group": "P6_3/mmc", "cell": {"a": 3.136, "c": 14.131}, "sites": [["Ti", "4f", "1/3", "2/3", 0.5788], ["In", "2c", "1/3", "2/3", 0.25], ["C", "2a", 0, 0, 0]]}}, "values": {"volume_Å3_per_atom": 15.21, "density_g_per_cm3": 6.08, "formation_energy_eV_per_atom": -0.687, "band_gap_eV": 0.0, "magnetic_order": "none"}, "notes_on_the_results": {"notes": ["Relaxed Ti₂InC: space group P6_3/mmc, 8 atoms in the primitive cell, 15.21 Å³ per atom, 6.08 g/cm³", "Neighbours: Ti has 3 C at 2.13 Å, 9 Ti (3 at 2.87 and 6 at 3.14 Å) and 3 In at 3.04 Å. In has 6 Ti at 3.04 Å and 6 In at 3.14 Å [anticuboctahedron]. C has 6 Ti at 2.13 Å [CTi₆ octahedron, angles 85 to 95°].", "Formation energy: −0.687 eV per atom, from hcp Ti (space group P6_3/mmc), tetragonal In (space group I4/mmm) and graphite (space group P6_3/mmc).", "Magnetism: no moments. No lower state came from starting with parallel spins.", "Band gap (PBE): none, so it is a metal. The density of states at the Fermi level, averaged over about 0.1 eV, is 0.30 per eV per atom."]}, "run_times": {"this_calculation": ["PBE single point, 5 runs (8 atoms): from 4 s (363 k-points, light settings) to 8 s (128 k-points, spin-polarised) on 4 vCPUs, summing to 29 s.", "PBE relaxation (8 atoms, 432 k-points, 5 steps): 7 s on 4 vCPUs (AMD EPYC).", "PBE single point with band energies (8 atoms, 441 k-points, bands at 164 k-points): 8 s on 4 vCPUs (AMD EPYC).", "Together these used 2.9 vCPU-minutes."]}}